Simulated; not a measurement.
{"formula": "PdPtCu4", "space_group": "F-43m", "property": "optical response and colour of a metal", "method": {"name": "r²SCAN", "program": "dft", "known_error": "In our tests on 21 metals, its reflectance near 633 nm missed the measured one by 4 percentage points in the median, but by 19 to 28 in copper, TiN and AuAl₂, and in an earlier test by 38 in VN."}, "notes": ["The spectrum is that of independent particles, without local fields or spin–orbit coupling. The free electrons' damping isn't calculated, but taken as 0.1 eV. The transitions between bands are smeared by 0.1 eV, and their lifetimes, which would smooth peaks and dips, are left out.", "A reflectance is a flat surface's at normal incidence, and the colour is that of its mirror reflection in daylight. They and ε are means over polarisations. The film is free-standing and has that mean ε, and the sunlight is AM1.5G. The sphere is far smaller than the wavelength, and a value for a range is a mean over photon energy. The dip is the lowest clear local minimum from 390 to 750 nm, and its place is only rough.", "r²SCAN puts the filled d bands of Cu too high, so any transitions from them begin too low, in a true metal by some tenths of an eV.", "The lowest plasmon is taken as the first energy at which ε₁ rises through zero with an ε₂ under 2, or under 5 if that zero is sharp. The strongest peak of energy loss can lie far higher."], "values": {"unscreened_plasma_energy_of_free_electrons_eV": 6.28, "lowest_plasmon_eV": 7.32, "interband_onset_eV": null, "reflectance_percent": {"450 nm": 64, "550 nm": 61, "633 nm": 67, "650 nm": 66}, "permittivity_at_633_nm": {"ε1": -11, "ε2": 28}, "dip_in_reflectance": {"wavelength_nm": 390, "reflectance_percent": 54}, "interband_ε2": {"0.5 eV": 32, "0.75 eV": 9.5, "1 eV": 15, "1.25 eV": 24, "1.5 eV": 30, "2 eV": 25, "3 eV": 11, "5 eV": 3.9}, "plasmonic_quality_−ε1/ε2_at_633_nm": 0.39, "colour_CIELAB": {"L*": 84, "a*": 2, "b*": 0, "C*": 2}, "sunlight_absorbed_by_an_opaque_piece_percent": 34, "daylight_through_a_10_nm_film_percent": 19, "absorption_of_a_small_sphere_in_water_um2_per_um3": {"400 to 700 nm": 15, "700 to 1350 nm": 5.1}, "mean_interband_ε2_from_800_to_2500_nm": 19}, "structure": {"cell": {"a": 6.714}, "sites": [["Pd", "4a", 0, 0, 0], ["Pt", "4c", 0.25, 0.25, 0.25], ["Cu", "16e", 0.6249, 0.6249, 0.6249]], "relaxed_in": "r²SCAN", "starting_structure": "a calculated one from the Alexandria database"}, "ground_state": {"method": "r²SCAN", "program": "dft", "energy_above_hull_meV_per_atom": 74, "magnetic_order": "none"}, "notes_on_the_results": {"notes": ["With the transitions between bands, the lowest plasmon lies at 7.32 eV, where the mean ε₁ rises through zero and ε₂, with the free electrons' part, is 1.8.", "Up to 8 eV, the mean ε₂ of the transitions between bands has a local peak of 31 at 1.7 eV. It is already over 1 at 0.3 eV, the lowest energy that is looked at, so no onset is given. A clear window, in which it stays under 1 just above the plasmon, is looked for only where the plasmon lies under 5 eV.", "The absorption of a small sphere of it in water has no strong, clear peak between 0.5 and 5 eV, but rises to 126 μm² per μm³ by 5 eV. The sphere's plasmon needs ε₁ near −3.5 and a small ε₂.", "The remaining notes are on the crystal's structure and ground state.", "Another structure of this formula, one from Alexandria in space group Cmcm, lies 61 meV per atom below the crystal."]}, "run_times": {"this_property": ["r²SCAN single point with independent-particle optics (6 atoms, 9×9×9 k-mesh, 93 bands, k·p interpolation between the k-points): 35 s on 4 vCPUs (Intel Xeon)."]}}